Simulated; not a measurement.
{"material": "amorphous Bi₆₀Te₄₀ oxide", "family": "optical oxide films and glasses", "design": {"base": "Bi", "second": "Te", "second_percent": 40, "third": null, "third_percent": 0, "fourth": null, "fourth_percent": 0}, "nominal_atomic_percent": {"Bi": 22.22, "O": 62.96, "Te": 14.81}, "method": "One cell of this glass, which learned potentials quenched from the melt and DFT then relaxed. One cell's values scatter about the glass's. Springs kept the hot anions from pairing. So fast a quench leaves more disorder than a real glass has, and the composition may really crystallise or unmix. VASP then calculated the cells in r²SCAN+rVV10 at one k-point, without spin. A cell counts as relaxed if no force is over 0.15 eV/Å. A learned potential proposes how the ions follow a strain or a field, and directions in which it slides are pinned. That can leave one cell's modulus a fifth too high. The moduli are Voigt's averages, an upper bound. Neighbours are counted within 1.32 times the cation's usual distance to its three nearest anions, and their means are over the cations. The mean bond length averages each kind of bond's median. The formation energy is from the elements' crystals and molecules, whose runs had their own cutoff and k-meshes, with no correction. The electrons' responses are plain r²SCAN's. ε∞ and the Born charges are from our DFT code, by perturbation theory on a 3×3×3 mesh, and the ions' part of κ from its r²SCAN+rVV10 forces at one k-point. For the charges and the ions' part, our DFT code first relaxed each cell's atoms and volume again, in r²SCAN+rVV10. ε∞, the other values and any relaxed structure shown are of the cells as VASP had relaxed them. The spectrum is VASP's, of independent electrons on a 2×2×2 mesh, with the empty bands raised by HSE06's shift. Tauc's line is fitted where α is 30,000 to 200,000 per cm, and no gap is given where it ends well below the cells' lowest transitions. The index is at 633 nm, from our DFT code's ε∞, with that spectrum's dispersion.", "check_against_measurements": {"summary": "Against measurements on dense films and bulk glasses of oxides and oxynitrides, this method's mean error, and its root-mean-square error in a change, were: density 1% low and 5% (45 cases); Young's modulus 18% low and 21% (29 cases); index 1% high and 3% (34 cases); dielectric constant κ 3% low and 37% (76 cases); Tauc gap 13% low and 23% (31 cases, and 1 with no value). Over amorphous materials of all sorts, they were 1% high and 2% for 50 bond lengths, and 1% high and 13% for 53 coordination numbers. No formation energy or thermal conductivity was compared. Those cases had ε∞, the Born charges and the forces from VASP, so the index and κ with our DFT code's haven't been compared with measurements.", "properties": {"density": {"bar": "met", "least_change_taken_as_resolved": "12%"}, "Young's modulus": {"bar": "missed, with an error in a change of 21% (23% among films), against a bar of 11% and 64% for predicting no change", "least_change_taken_as_resolved": "26%"}, "refractive index": {"bar": "missed, with an error in a change of 4.1% among films, against a bar of 3.5% and 19% for predicting no change", "least_change_taken_as_resolved": "7%"}, "dielectric constant κ": {"bar": "missed, with an error in a change of 37% (45% among films), against a bar of 15% and 90% for predicting no change", "least_change_taken_as_resolved": "57%"}, "Tauc gap": {"bar": "missed, with an error in a change of 23%, against a bar of 9% and 39% for predicting no change", "least_change_taken_as_resolved": "26%"}, "mean bond length": {"bar": "missed, with an error in a change of 2.7% among films, against a bar of 2% and 22% for predicting no change", "least_change_taken_as_resolved": "4%"}, "mean coordination number": {"bar": "missed, with an error in a change of 13% (15% among films), against a bar of 10% and 69% for predicting no change", "least_change_taken_as_resolved": "17%"}}}, "atoms_in_the_cell": {"Bi": 22, "O": 61, "Te": 14}, "density_g_per_cm3": 7.421, "youngs_modulus_gpa": null, "mean_coordination": 5.056, "mean_bond_length_angstrom": 2.237, "formation_energy_ev_per_atom": -1.247, "static_dielectric_constant": 32.919, "refractive_index": 2.328, "tauc_gap_ev": 3.461, "bulk_modulus_gpa": null, "shear_modulus_gpa": null, "electronic_dielectric_constant": 5.051, "hse06_gap_between_levels_at_gamma_ev": 3.474, "failures": [], "structure_from_the_learned_potential": {"cubic_cell_side_angstrom": 11.907, "positions_angstrom": {"Bi": [[8.855, 4.364, 9.822], [10.103, 5.644, 6.62], [6.742, 7.682, 7.508], [10.818, 9.224, 1.08], [8.922, 0.605, 0.038], [7.719, 4.612, 0.888], [0.224, 3.484, 5.077], [6.488, 1.43, 3.948], [2.462, 8.696, 1.667], [10.463, 0.538, 3.519], [1.311, 10.613, 9.649], [4.895, 9.233, 4.106], [10.954, 3.325, 1.352], [9.942, 9.59, 6.704], [3.785, 3.245, 6.269], [5.405, 4.77, 9.476], [10.492, 1.696, 7.932], [5.376, 2.348, 0.315], [9.447, 6.642, 3.194], [8.095, 8.3, 10.526], [3.78, 7.995, 9.834], [5.165, 10.986, 0.668]], "O": [[2.385, 1.009, 5.38], [1.763, 9.466, 3.626], [2.843, 4.817, 5.0], [4.697, 7.053, 5.281], [8.445, 2.475, 8.427], [4.326, 0.878, 1.538], [10.456, 7.631, 5.951], [9.639, 1.628, 1.773], [7.669, 10.612, 10.137], [9.345, 3.248, 11.633], [11.832, 10.17, 7.49], [3.351, 10.013, 9.696], [5.65, 3.07, 8.037], [9.06, 11.659, 7.86], [11.604, 0.696, 6.003], [7.854, 5.795, 5.038], [5.334, 5.732, 0.447], [0.306, 5.485, 7.392], [1.745, 3.028, 7.685], [3.836, 10.215, 2.217], [9.694, 4.903, 1.932], [11.143, 9.935, 4.778], [7.288, 6.287, 2.386], [2.221, 0.724, 10.476], [4.754, 7.59, 2.579], [1.646, 10.502, 0.323], [5.717, 4.159, 5.682], [1.268, 4.083, 2.83], [7.09, 5.327, 8.236], [6.8, 1.63, 6.051], [3.672, 3.149, 10.207], [0.224, 7.297, 0.223], [9.227, 7.962, 1.39], [6.422, 10.074, 2.289], [1.175, 8.14, 9.584], [7.028, 3.641, 3.318], [10.394, 3.132, 6.409], [6.891, 0.935, 0.8], [4.082, 8.026, 7.62], [2.124, 6.808, 3.238], [6.855, 3.671, 10.581], [5.062, 0.9, 10.652], [8.045, 11.625, 4.053], [0.202, 11.704, 2.365], [3.699, 5.25, 7.458], [11.454, 7.921, 2.939], [11.125, 2.556, 3.49], [6.843, 9.937, 7.435], [6.99, 8.976, 4.534], [6.036, 7.836, 9.546], [11.37, 3.509, 9.296], [1.828, 0.008, 7.906], [9.117, 10.83, 1.42], [10.975, 5.251, 4.764], [4.173, 2.4, 3.932], [11.458, 0.312, 11.55], [4.817, 11.759, 4.351], [8.307, 6.024, 11.233], [10.47, 8.843, 10.633], [8.696, 7.923, 8.508], [4.392, 8.45, 0.092]], "Te": [[3.275, 0.732, 3.648], [5.842, 7.431, 1.019], [7.272, 11.445, 8.469], [6.324, 5.254, 4.08], [3.241, 6.796, 6.417], [11.595, 7.312, 10.352], [1.047, 4.38, 8.76], [0.426, 8.413, 4.524], [1.12, 11.372, 6.252], [7.242, 3.342, 6.928], [1.062, 0.361, 0.735], [8.094, 9.923, 3.212], [2.813, 5.086, 3.08], [3.639, 1.419, 9.455]]}}, "structure_relaxed_by_dft": {"cubic_cell_side_angstrom": 11.809, "positions_angstrom": {"Bi": [[8.808, 4.316, 9.7], [9.909, 5.608, 6.49], [6.651, 7.614, 7.392], [10.755, 9.253, 1.044], [8.828, 0.66, 0.03], [7.69, 4.545, 0.858], [0.23, 3.443, 5.087], [6.461, 1.427, 3.865], [2.457, 8.548, 1.688], [10.367, 0.479, 3.523], [1.24, 10.541, 9.6], [4.834, 9.22, 4.076], [10.928, 3.27, 1.389], [9.725, 9.518, 6.699], [3.755, 3.174, 6.233], [5.365, 4.786, 9.419], [10.423, 1.635, 7.905], [5.265, 2.373, 0.3], [9.409, 6.636, 3.115], [8.066, 8.244, 10.427], [3.742, 7.983, 9.746], [5.104, 10.897, 0.628]], "O": [[2.362, 1.016, 5.347], [1.869, 9.272, 3.736], [2.827, 4.751, 4.945], [4.706, 6.952, 5.237], [8.346, 2.391, 8.388], [4.214, 0.89, 1.497], [10.245, 7.599, 5.774], [9.522, 1.635, 1.793], [7.463, 10.542, 10.125], [9.291, 3.195, 11.52], [11.663, 10.103, 7.462], [3.337, 10.021, 9.586], [5.614, 3.041, 7.981], [8.946, 11.515, 7.944], [11.477, 0.693, 5.926], [7.782, 5.797, 5.017], [5.301, 5.687, 0.395], [0.233, 5.432, 7.352], [1.712, 3.018, 7.595], [3.794, 10.156, 2.228], [9.682, 4.901, 1.857], [11.147, 9.896, 4.751], [7.21, 6.276, 2.337], [2.148, 0.758, 10.407], [4.69, 7.526, 2.534], [1.668, 10.435, 0.312], [5.699, 4.1, 5.622], [1.353, 3.862, 2.77], [7.056, 5.336, 8.18], [6.801, 1.59, 5.995], [3.632, 3.112, 10.131], [0.407, 7.298, 0.167], [9.175, 7.922, 1.292], [6.375, 9.961, 2.299], [1.198, 8.065, 9.382], [7.057, 3.629, 3.302], [10.283, 3.104, 6.39], [6.799, 0.967, 0.84], [4.09, 7.961, 7.524], [2.061, 6.599, 3.107], [6.813, 3.627, 10.506], [4.978, 0.87, 10.561], [7.984, 11.5, 4.067], [0.24, 11.565, 2.365], [3.67, 5.21, 7.417], [11.399, 7.913, 2.886], [11.016, 2.52, 3.494], [6.718, 9.89, 7.407], [6.959, 8.89, 4.551], [6.01, 7.735, 9.478], [11.318, 3.421, 9.274], [1.689, 0.097, 7.878], [9.061, 10.764, 1.447], [10.885, 5.214, 4.673], [4.159, 2.39, 3.886], [11.341, 0.267, 11.503], [4.758, 11.675, 4.324], [8.261, 5.983, 11.097], [10.463, 8.8, 10.508], [8.701, 7.961, 8.34], [4.343, 8.406, 0.102]], "Te": [[3.223, 0.743, 3.615], [5.816, 7.368, 1.005], [7.126, 11.38, 8.457], [6.28, 5.207, 4.053], [3.23, 6.725, 6.34], [11.564, 7.26, 10.251], [1.028, 4.356, 8.691], [0.4, 8.315, 4.532], [1.061, 11.256, 6.234], [7.193, 3.273, 6.879], [1.073, 0.368, 0.748], [8.031, 9.809, 3.221], [2.846, 4.933, 3.014], [3.57, 1.392, 9.367]]}}, "notes_on_the_results": {"why_null": "Values of youngs_modulus_gpa, bulk_modulus_gpa and shear_modulus_gpa that aren't known to be sound are left out."}, "run_times": ["r²SCAN response to a field in our DFT code, 8 runs (97 to 100 atoms): 34 to 45 s each on one H100.", "r²SCAN+rVV10 relaxation in our DFT code, 4 runs (97 to 100 atoms): 97 to 288 s each on 8 vCPUs (AMD EPYC, Intel Xeon).", "r²SCAN+rVV10 force constants in our DFT code, along moves proposed by the learned potential PET-MAD-S 1.6, 4 runs (97 to 100 atoms): 220 to 449 s each on 8 vCPUs (AMD EPYC, Intel Xeon)."]}